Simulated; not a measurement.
{"formula": "CsCrVI6", "space_group": "P312", "property": "electric field gradients and quadrupole couplings", "method": {"name": "r²SCAN+U+rVV10 (U = 1 eV on Cr and 1 eV on V)", "program": "dft", "known_error": "In our tests on 74 crystals, none a known magnet or with a U, 83 quadrupole couplings lay typically 10% from the measured ones, but small ones can be far off, and in four salts with nearly degenerate d orbitals Fe's Mössbauer splittings were mostly 1.6 to 3 times too large."}, "notes": ["The gradients are for atoms at rest. Vzz is the tensor's principal value of largest size. A coupling is the size of eQVzz/h, for the isotope's tabulated quadrupole moment Q (Stone, IAEA, INDC(NDS)-0833, 2021).", "Spin–orbit coupling is left out, which can move the gradients at and beside I. In our tests it moved some heavy elements' by next to nothing, and Bi's in Bi₂Se₃ by over half.", "The gradients are those of the magnetic state, whose order, uneven filling of the orbitals or slight distortion can give a site a gradient or an asymmetry that the structure's symmetry forbids. Where it makes a site's atoms differ, the largest is given. An NQR line leaves out the hyperfine field of that order, which would split it.", "The remaining notes are on the crystal's structure and ground state.", "In our tests on five chlorides and bromides, the gap in r²SCAN with a U was up to 1.5 eV too narrow.", "r²SCAN+U+rVV10 can choose the wrong magnetic order, or give one to a crystal that really has none."], "caution": "Some of these results are doubtful; see the notes after them.", "structure": {"cell": {"a": 7.176, "c": 8.693}, "sites": [["Cs", "1a", 0, 0, 0], ["Cr", "1d", "1/3", "2/3", 0.5], ["V", "1f", "2/3", "1/3", 0.5], ["I", "6l", 0.0087, 0.3635, 0.6825]], "relaxed_in": "r²SCAN+U+rVV10 (U = 1 eV on Cr and 1 eV on V)", "starting_structure": "a calculated one from the Alexandria database"}, "values": {"sites": {"Cs": {"Vzz_1e21_V_per_m2": -6.14, "asymmetry": 0.0, "isotope": "133Cs", "quadrupole_coupling_size_MHz": 0.51, "highest_NQR_line_MHz": 0.109}, "Cr": {"Vzz_1e21_V_per_m2": 0.26, "asymmetry": 0.0, "isotope": "53Cr", "quadrupole_coupling_size_MHz": 0.942, "highest_NQR_line_MHz": 0.471}, "V": {"Vzz_1e21_V_per_m2": 0.3, "asymmetry": 0.0, "isotope": "51V", "quadrupole_coupling_size_MHz": 0.379, "highest_NQR_line_MHz": 0.081}, "I": {"Vzz_1e21_V_per_m2": -32.7, "asymmetry": 0.96, "Vzz_axis": "at 89° to its shortest bond (to Cr)", "isotope": "127I", "quadrupole_coupling_size_MHz": 544, "highest_NQR_line_MHz": 145}}}, "ground_state": {"method": "r²SCAN+U+rVV10", "program": "dft", "energy_above_hull_meV_per_atom": 66, "magnetic_order": "ferromagnetic", "kind_of_order_is_decided_in_this_method": false}, "notes_on_the_results": {"notes": ["By Löwdin's projections, I's p orbital along the axis of Vzz holds 1.93 electrons, and the two across it 1.71 each on average. These counts move charge from anions to cations, so they compare only between sites with like neighbours, and to about 0.03 electron. In our tests such counts followed large changes of a gradient, but not always those of about 10%.", "Where the asymmetry is near 1, Vzz's sign and axis say little.", "The remaining notes are on the crystal's structure and ground state.", "The magnetic order is undecided, since the lowest states are too close to rank with confidence."]}, "run_times": {"this_property": ["r²SCAN+U+rVV10 single point with electric field gradients (9 atoms, 150 k-points, spin-polarised): 74 s on 16 vCPUs (Intel Xeon).", "r²SCAN+U+rVV10 single point (9 atoms, 150 k-points, spin-polarised): 37 s on 16 vCPUs (AMD EPYC).", "Together these used 30 vCPU-minutes."]}}